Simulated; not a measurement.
{"formula": "Mg14HfBi", "space_group": "P-6m2", "property": "electric field gradients and quadrupole couplings", "method": {"name": "r²SCAN", "program": "dft", "known_error": "In our tests on 74 crystals, 83 quadrupole couplings of various elements lay typically 10% from the measured ones, and within 25% four times in five, though small ones can be far off."}, "notes": ["The gradients are for atoms at rest. Vzz is the tensor's principal value of largest size. A coupling is the size of eQVzz/h, for the isotope's tabulated quadrupole moment Q (Stone, IAEA, INDC(NDS)-0833, 2021, and for Bi arXiv:2503.19488). A site's number counts its element's sites in the structure's order. The gradients are calculated with harder PAW data than usual, which can change the gradients at elements other than Bi by about a tenth.", "Spin–orbit coupling is left out, which can move the gradients at and beside Hf and Bi. In our tests it moved some heavy elements' by next to nothing, and Bi's in Bi₂Se₃ by over half."], "caution": "Some of these results are doubtful; see the notes after them.", "values": {"sites": {"Mg1": {"Vzz_1e21_V_per_m2": -0.06, "asymmetry": 0.0, "isotope": "25Mg", "quadrupole_coupling_size_MHz": 0.276, "highest_NQR_line_MHz": 0.083}, "Mg2": {"Vzz_1e21_V_per_m2": -1.88, "asymmetry": 0.13, "isotope": "25Mg", "quadrupole_coupling_size_MHz": 9.05, "highest_NQR_line_MHz": 2.71}, "Mg3": {"Vzz_1e21_V_per_m2": 0.72, "asymmetry": 0.61, "isotope": "25Mg", "quadrupole_coupling_size_MHz": 3.45, "highest_NQR_line_MHz": 0.974}, "Mg4": {"Vzz_1e21_V_per_m2": -0.83, "asymmetry": 0.63, "isotope": "25Mg", "quadrupole_coupling_size_MHz": 4.0, "highest_NQR_line_MHz": 1.12}, "Hf": {"Vzz_1e21_V_per_m2": -2.18, "asymmetry": 0.0, "isotope": "177Hf", "quadrupole_coupling_size_MHz": 177, "highest_NQR_line_MHz": 38.0}, "Bi": {"Vzz_1e21_V_per_m2": -8.45, "asymmetry": 0.0, "Vzz_axis": "along c", "isotope": "209Bi", "quadrupole_coupling_size_MHz": 86.2, "highest_NQR_line_MHz": 14.4}}}, "structure": {"cell": {"a": 6.39, "c": 10.302}, "sites": [["Mg", "2g", 0, 0, 0.243], ["Mg", "3j", 0.8301, 0.1699, 0], ["Mg", "3k", 0.8347, 0.1653, 0.5], ["Mg", "6n", 0.497, 0.503, 0.2447], ["Hf", "1c", "1/3", "2/3", 0], ["Bi", "1d", "1/3", "2/3", 0.5]], "relaxed_in": "r²SCAN", "starting_structure": "a calculated one from the Alexandria database"}, "ground_state": {"method": "r²SCAN", "program": "dft", "energy_above_hull_meV_per_atom": 78, "magnetic_order": "none"}, "notes_on_the_results": {"notes": ["At Bi, a coarser mesh of k-points changes the gradient by 12%.", "By Löwdin's projections, Bi's p orbital along the axis of Vzz holds 1.59 electrons, and the two across it 1.56 each on average. These counts move charge from anions to cations, so they compare only between sites with like neighbours, and to about 0.03 electron. In our tests an imbalance of under 0.2 electron followed the gradient poorly.", "At Mg1, Mg2, Mg3, Mg4 and Hf, a coarser mesh of k-points may change the gradient by up to a quarter, or by 0.04 × 10²¹ V/m² where it is small."]}, "run_times": {"this_property": ["r²SCAN single point with electric field gradients (16 atoms, 700 k-points, 800 eV cutoff): 47 s on 16 vCPUs (Intel Xeon).", "r²SCAN single point with electric field gradients (16 atoms, 320 k-points, 800 eV cutoff): 4.2 min on 4 vCPUs (Intel Xeon).", "r²SCAN single point (16 atoms, 847 k-points): 27 s on 16 vCPUs (Intel Xeon).", "Together these used 36 vCPU-minutes."]}}